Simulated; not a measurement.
{"formula": "Cs3KHg2Cl8", "space_group": "P-3m1", "property": "orbital make-up of the electronic states", "method": {"name": "r²SCAN+rVV10, with Löwdin's projections of the states", "program": "our DFT code", "known_error": "In our tests on 61 crystals, our DFT code and VASP agreed within 0.05 eV on a centre and 1 point on a share nine times in ten, but another choice of orbitals often changes a share by 10 to 60% of itself, and typically moves a centre by 0.1 eV, or by 0.3 for an early metal's d and 0.7 for a metal's p."}, "notes": ["Our DFT code projects the states on free atoms' orbitals, made orthogonal by Löwdin's method, and our own script averages over energy, so counts and shares are approximate.", "A shell's centre is the mean energy of the middle 80% of its filled states, over all its element's atoms, and its marks are the means around their 10% and 90% points. Its count includes its share of the bonds, so a formally empty shell has one too.", "Energies are from the valence-band top, and states are counted down to −17 eV. A shell may have gaps between its marks, so its centre is a mean and needn't be a level. Weight in a distant band can pull a mark far out, and the centre too.", "The shares of the highest filled and the lowest empty state are means over any states that are degenerate with them. Those within 0.3 eV can differ, since a flatter band nearby can outweigh that state.", "The empty d shell of Cs isn't projected on, so the other atoms' shares take in part of that weight.", "These states are calculated without spin–orbit coupling, which would split Cs 5p and Hg 5d.", "The remaining notes are on the crystal's structure and ground state.", "The gap of a halide in r²SCAN+rVV10 is typically 25 to 35% too narrow, by our tests."], "caution": "Some of these results are doubtful; see the notes after them.", "structure": {"cell": {"a": 7.531, "c": 9.934}, "sites": [["Cs", "1a", 0, 0, 0], ["Cs", "2d", "1/3", "2/3", 0.3981], ["K", "1b", 0, 0, 0.5], ["Hg", "2d", "1/3", "2/3", 0.8276], ["Cl", "2d", "1/3", "2/3", 0.0679], ["Cl", "6i", 0.167, 0.833, 0.6961]], "relaxed_in": "r²SCAN+rVV10", "starting_structure": "a calculated one from the Alexandria database"}, "values": {"filled_shells": {"Cs 5p": {"electrons_per_atom": 6.0, "centre_eV": -6.36, "lower_mark_eV": -6.5, "upper_mark_eV": -6.2}, "K 3p": {"electrons_per_atom": 6.0, "centre_eV": -11.19, "lower_mark_eV": -11.4, "upper_mark_eV": -11.1}, "Hg 5d": {"electrons_per_atom": 10.0, "centre_eV": -4.99, "lower_mark_eV": -5.2, "upper_mark_eV": -2.8}, "Cl 3p": {"electrons_per_atom": 5.7, "centre_eV": -1.03, "lower_mark_eV": -3.1, "upper_mark_eV": -0.3}}, "shares_within_0.3_eV_of_the_valence_band_top_percent": {"Cl 3p": 90, "Hg 5d": 9, "the rest": 1}, "shares_within_0.3_eV_of_the_conduction_band_bottom_percent": {"Cl 3p": 26, "Hg 5d": 1, "the rest": 73}, "shares_of_the_highest_filled_state_percent": {"Cl 3p": 91, "Hg 5d": 8, "the rest": 1}, "shares_of_the_lowest_empty_state_percent": {"Cl 3p": 23, "Hg 5d": 1, "the rest": 77}}, "ground_state": {"method": "r²SCAN+rVV10", "program": "our DFT code", "energy_above_hull_meV_per_atom": 57, "magnetic_order": "none"}, "notes_on_the_results": {"notes": ["The highest energy at which Cs 5p holds most of the states is −6.24 eV, and the next band begins 0.90 eV above that. The highest energy at which K 3p holds most of the states is −11.09 eV, and the next band begins 4.55 eV above that.", "The rest of the states lies in shells that aren't named, such as most elements' outer s, or in no orbital, as between the atoms. At the conduction-band bottom it is so large that the named shells are a poor description. Most metals' empty p shells aren't projected on, so their neighbours' counts and shares take in part of that weight."]}, "run_times": {"this_property": ["Our DFT code, r²SCAN+rVV10 single point with density of states (14 atoms, 48 k-points, 486-point k-mesh for the density of states): 33 s on 16 vCPUs (Intel Xeon)."]}}